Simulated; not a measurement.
{"capacitor": "A film of polar (Pca2₁) Hf₀.₅Zr₀.₅O₂ (111), 6 cation planes thick, at the polar bulk's lattice, between Rh(111) electrodes", "model": "It's a periodic stack at 0 K, which starts as one domain with abrupt, coherent interfaces, though the search may move their outermost anions. One slab of the electrode joins the film's top to the next image's bottom, which shorts the capacitor. The cell's area is 45.3 Å², each plane has 4 of the film's cations, and the electrodes are strained onto it. The alloy is one ordered arrangement, with the same composition in every layer, so its gap can differ from a random alloy's. Unless a change is named, the film starts stoichiometric, with each face ending in a whole plane of O, one for each outermost cation. Its polar axis is at about 55° to its normal. Polarisation is counted from the cubic fluorite's, with every O kept between its two planes of cations.", "method": "Plane-wave PAW DFT in VASP 6.6.1 at 520 eV, with 4 irreducible k-points, Gaussian smearing of 0.15 eV and no spin. For each face the learned potential PET-MAD proposed structures, from a basin-hopping search of the registry and the outermost atoms' places, at one orientation of the electrode. Where it found several low ones, they were ranked by three DFT steps each, in a film of 4 cation planes whose middle was held as in the bulk. The whole stack's atoms and its third cell vector were then relaxed in r²SCAN+rVV10, with PET-MAD proposing the steps. Every other method is a single point on that structure. A barrier is the distance from the Fermi level to the film's band edge, extrapolated to its outermost cations along the straight line of the electrostatic potential at its middle's atoms, whose slope is the field. In a polar (001) fluorite that line is fitted with a tail from each face, which falls to 31% a plane, so its field is the one that the middle would have without the faces' distortions. r²SCAN+rVV10's edges are those of a crystal that repeats the film's middle, on a Γ-centred mesh and without spin–orbit coupling. Each other method's edges are those, moved by its difference from r²SCAN+rVV10 in the bulk. r²SCAN+rVV10, PBEsol, LDA and RPBE, whose gaps are too small, are each self-consistent in the whole stack, as is TASK, whose gap is wider. The values with HSE06's edges keep r²SCAN+rVV10's potential and Fermi level in the stack. The polarisation is the Berry phase of the crystal that repeats the middle, and the displacement field adds the electrons' response to the film's field, by PBEsol's optical permittivity. A layer's offset is null where it lacks a fifth or more of the bulk's anions. A contact is a pair within 1.2 times the sum of its covalent radii, and isn't a bond where anions lie between two metals.", "known_errors": "These ideal interfaces miss our marks against measured ones, which are rough, oxidised and full of defects. Our 52 barriers with HSE06's edges are a mean of 0.6 eV (28%) off, counting three that we couldn't calculate as wholly wrong, and their changes between electrodes 0.47 eV (94%), with 71% of signs right. In GaN the Fermi level always came out too near the valence band, by up to 1.2 eV. In our own tests, HSE06 in the whole stack differed from its edges alone by a mean of 0.15 eV, and by up to 0.7 (25%). An electrode twice as thick moved two stacks' barriers by up to 0.07 eV (3%), and Quantum ESPRESSO matched VASP's PBEsol barriers to a mean of 0.01 eV (under 1%). The barriers' changes on switching also miss our mark. Eight are a mean of 0.7 eV (130%) from measured ones, which is worse than guessing no change. SrRuO₃'s screening length on BaTiO₃ is 2.1 and 3.4 times two measured ones. An electrode twice as thick moved two stacks' changes by 0.05 eV (14 and 10%). Faces of nearly the same energy can have very different barriers, and the search can miss a lower one. Between HfO₂, Hf₀.₅Zr₀.₅O₂ and ZrO₂ on one electrode, beyond the usual shift between those films, 30% of the barriers differed by over 0.25 eV (14% of their mean), and the worst by 2.5 eV, which can reverse the change on switching. So such a difference may come from the face that was found, and not from the film or electrode.", "numerical_checks": "The relaxation took 5 DFT points, and left a largest force of 0.012 eV/Å. A single point with spin ended with no moment over 0.05 µB. A finer k-mesh moves PBEsol's barriers by up to 0.008 eV (0.2% of its gap), and the voltage across the film from 0.090 to 0.087 V (by 3%).", "the_film's_bulk": {"lattice": "stress-free", "atoms_in_its_cell": 12, "that_cell's_r²SCAN+rVV10_edges_A": [5.245, 5.035, 5.057], "angles_deg": [90.0, 90.0, 90.0], "gaps_eV": {"r²SCAN+rVV10": 4.59, "PBEsol": 4.03, "LDA": 3.97, "RPBE": 4.14, "TASK": 5.33, "HSE06": 5.75}, "the_polar_phase's_r²SCAN+rVV10_polarisation_across_the_film_uC_per_cm2": 31.9, "its_PBEsol_optical_permittivity": 5.31}, "the_electrodes": {"crystal": "fcc Rh", "face": "Rh(111)", "r²SCAN+rVV10_bulk_a_b_c_A": [3.795, 3.795, 3.795], "principal_strains_to_fit_the_film_percent": [3.2, 0.5], "atomic_planes": 5, "atoms_in_its_first_plane": {"Rh": 7}}, "on_switching": {"about": "The downward state is the upward one inverted. Each polarity has its own lowest interfaces, so these include any change in their bonding or registry, which a real electrode may not follow. The effective screening length is ε₀ times the barrier's change over the displacement field's, and is negative where that bonding outweighs the imperfect screening.", "either_electrode": {"electron_barrier_with_the_polarisation_pointing_away_less_towards_it_eV": {"r²SCAN+rVV10": -0.1, "PBEsol": -0.09, "LDA": -0.08, "RPBE": -0.09, "TASK": -0.1, "the_methods_agree_in_sign": "yes", "PBEsol_on_a_finer_k-mesh": -0.09}, "r²SCAN+rVV10_effective_screening_length_A": -0.013}}, "polarised_upwards": {"outcome": "It stays polar, with 105% of the bulk's polarisation across its middle.", "between_the_outermost_cation_planes_A": 14.74, "barriers_at_the_bottom_and_top_eV": {"HSE06's edges on r²SCAN+rVV10's line-up": {"for_electrons": [2.48, 2.58], "for_holes": [3.27, 3.17]}, "r²SCAN+rVV10": {"for_electrons": [2.06, 2.16], "for_holes": [2.53, 2.43]}, "PBEsol": {"for_electrons": [1.79, 1.88], "for_holes": [2.23, 2.14]}, "LDA": {"for_electrons": [1.74, 1.82], "for_holes": [2.23, 2.15]}, "RPBE": {"for_electrons": [1.85, 1.94], "for_holes": [2.28, 2.19]}, "TASK": {"for_electrons": [2.45, 2.56], "for_holes": [2.87, 2.76]}, "PBEsol_on_a_finer_k-mesh": {"for_electrons": [1.79, 1.88], "for_holes": [2.23, 2.14]}}, "upward_field_in_the_film_MV_per_cm": {"r²SCAN+rVV10": 0.7, "PBEsol": 0.6, "LDA": 0.6, "RPBE": 0.6, "TASK": 0.7}, "r²SCAN+rVV10_in_the_middle": {"upward_polarisation_of_its_structure_at_no_field_uC_per_cm2": 33.4, "upward_displacement_field_uC_per_cm2": 33.7, "strain_across_the_film_percent": 0.0}, "r²SCAN+rVV10_cation_planes_from_the_bottom": {"height_A": [0.0, 2.96, 5.91, 8.86, 11.81, 14.74], "cations'_offset_above_their_layer's_anions_A": [0.14, 0.18, 0.18, 0.18, 0.17, 0.23], "that_offset_in_the_bulk_A": [0.17, 0.17, 0.17, 0.17, 0.17, 0.17], "states_at_the_Fermi_level_per_eV_and_cation": [0.05, 0.0029, 0.00014, 0.00021, 0.0043, 0.078], "nearest_phase_of_each_layer": ["polar upwards", "polar upwards", "polar upwards", "polar upwards", "polar upwards", "polar upwards, but distorted"], "cations'_mean_Bader_charge_e": [2.59, 2.67, 2.67, 2.67, 2.67, 2.54]}, "r²SCAN+rVV10_interfaces": {"bottom": {"outermost_cations_to_the_electrode's_first_plane_A": 2.88, "that_plane's_buckling_A": 0.13, "outermost_non-metals'_heights_beyond_those_cations_A": {"O": [0.73, 0.73, 0.83, 0.99]}, "contacts_from_the_film_to_the_electrode": [{"pair": "O–Rh", "per_nm2": 11.0, "shortest_and_mean_A": [1.97, 2.19]}, {"pair": "Zr–Rh", "per_nm2": 17.7, "shortest_and_mean_A": [2.93, 3.46]}, {"pair": "Hf–Rh", "per_nm2": 15.5, "shortest_and_mean_A": [2.94, 3.39]}], "Bader_charge_of_the_electrode's_nearer_half_e_per_nm2": 0.94, "outermost_non-metals'_mean_Bader_charges_e": {"O": -1.22}, "search": "PET-MAD relaxed 192 structures, and DFT tried 3. In J/m² over the chosen one they had 0.00, 0.00, 0.14 in r²SCAN+rVV10, roughly, and 0.00, 0.00, 0.11 on PET-MAD."}, "top": {"outermost_cations_to_the_electrode's_first_plane_A": 2.74, "that_plane's_buckling_A": 0.19, "outermost_non-metals'_heights_beyond_those_cations_A": {"O": [-0.25, 0.62, 0.73, 0.78]}, "contacts_from_the_film_to_the_electrode": [{"pair": "O–Rh", "per_nm2": 6.6, "shortest_and_mean_A": [2.02, 2.06]}, {"pair": "Zr–Rh", "per_nm2": 17.7, "shortest_and_mean_A": [2.87, 3.36]}, {"pair": "Hf–Rh", "per_nm2": 13.3, "shortest_and_mean_A": [2.91, 3.24]}], "Bader_charge_of_the_electrode's_nearer_half_e_per_nm2": -1.14, "outermost_non-metals'_mean_Bader_charges_e": {"O": -1.25}, "search": "PET-MAD relaxed 192 structures, and DFT tried 4. In J/m² over the chosen one they had 0.00, 0.06, 0.10, 0.11 in r²SCAN+rVV10, roughly, and 0.00, 0.01, 0.12, 0.16 on PET-MAD."}}, "r²SCAN+rVV10_structure": {"formula": "O48Hf12Zr12Rh35", "cell_A": [[-3.486, 6.227, 0.0], [-7.27, 0.0, 0.0], [1.446, -2.714, 29.001]], "only_these_atoms_are_printed": "those from 0.7 Å inside the outermost cations' planes to 3.7 Å outside", "atoms_x_y_z_A": "Rh -5.69 2.99 -2.95; Rh -7.76 4.74 -2.94; Rh -3.69 1.21 -2.93; Rh -8.35 2.04 -2.85; Rh -6.24 0.38 -2.83; Rh -3.14 3.88 -2.82; Rh -5.18 5.62 -2.81; O -7.77 4.45 -0.99; O -1.06 1.61 -0.83; O -3.26 4.19 -0.73; O -5.60 1.08 -0.73; O -5.44 5.33 -0.37; Hf -3.50 6.19 -0.12; Zr -5.17 3.18 -0.07; Zr -7.31 6.21 -0.01; Hf -8.91 3.23 0.19; O -3.47 2.01 0.53; O -4.99 5.51 14.16; O -8.58 3.54 14.49; Hf -6.69 4.28 14.59; Zr -3.20 4.28 14.76; Hf -4.85 1.39 14.80; Zr -1.03 1.30 14.81; O -6.49 0.13 15.36; O -2.93 1.70 15.47; O -5.02 3.40 15.52; Rh -5.87 0.46 17.37; Rh -7.30 4.94 17.43; Rh -3.17 1.40 17.47; Rh -7.86 2.31 17.49; Rh -5.26 3.20 17.51; Rh -4.67 5.85 17.53; Rh -2.61 4.08 17.56"}}, "run_times": ["r²SCAN+rVV10 relaxation of the film's bulk crystal in VASP (12 atoms): 830 s on 32 vCPUs (AMD EPYC).", "r²SCAN+rVV10, PBEsol, LDA, RPBE, TASK band edges of the film's bulk crystal in VASP (12 atoms): 117 s on 32 vCPUs (AMD EPYC).", "HSE06 band edges of the film's bulk crystal in VASP (12 atoms): 3,415 s on 32 vCPUs (AMD EPYC).", "r²SCAN+rVV10 Berry phases and PBEsol optical permittivity of the film's bulk crystal in VASP (12 atoms): 938 s on 32 vCPUs (AMD EPYC).", "r²SCAN+rVV10 relaxation of an electrode's bulk crystal in VASP (4 atoms): 387 s on 16 vCPUs (AMD EPYC).", "search for an interface's structure with the learned potential PET-MAD, 2 runs (71 atoms): 302 to 363 s each on 32 vCPUs (AMD EPYC).", "first relaxation of a capacitor with the learned potential PET-MAD, 7 runs (83 to 107 atoms): 12 to 28 s each on 8 vCPUs (AMD EPYC, Intel Xeon).", "r²SCAN+rVV10 relaxation of a capacitor in VASP, with steps from PET-MAD, 7 runs (83 to 107 atoms): 942 to 1,975 s each on 32 vCPUs (AMD EPYC, Intel Xeon).", "r²SCAN+rVV10 single point of a capacitor in VASP, with Bader charges by critic2 (107 atoms): 720 s on 32 vCPUs (Intel Xeon).", "PBEsol, LDA, RPBE single points of a capacitor in VASP (107 atoms): 1,217 s on 32 vCPUs (AMD EPYC).", "PBEsol single point of a capacitor in VASP (107 atoms): 571 s on 32 vCPUs (Intel Xeon).", "r²SCAN+rVV10 single point of a capacitor with spin in VASP (107 atoms): 2,887 s on 32 vCPUs (Intel Xeon).", "TASK single point of a capacitor in VASP (107 atoms): 729 s on 32 vCPUs (Intel Xeon).", "r²SCAN+rVV10 band edges and Berry phase of a crystal that repeats the film's middle in VASP (12 atoms): 97 s on 32 vCPUs (AMD EPYC)."]}